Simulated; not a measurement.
{"formula": "ZnSc4Se2S", "space_group": "P2/m", "property": "orbital make-up of the electronic states", "method": {"name": "r²SCAN, with Löwdin's projections of the states", "program": "our DFT code", "known_error": "In our tests on 61 crystals, our DFT code and VASP agreed within 0.05 eV on a centre and 1 point on a share nine times in ten, but another choice of orbitals often changes a share by 10 to 60% of itself, and typically moves a centre by 0.1 eV, or by 0.3 for an early metal's d and 0.7 for a metal's p."}, "notes": ["Our DFT code projects the states on free atoms' orbitals, made orthogonal by Löwdin's method, and our own script averages over energy, so counts and shares are approximate.", "A shell's centre is the mean energy of the middle 80% of its filled states, over all its element's atoms, and its marks are the means around their 10% and 90% points. Its count includes its share of the bonds, so a formally empty shell has one too.", "In our tests against measurement (in arXiv:1505.05245 and arXiv:2007.11150), r²SCAN put the d states of Zn and Cd 1.6 to 3.2 eV too high.", "Energies are from the Fermi level, and states are counted down to −17 eV. A shell may have gaps between its marks, so its centre is a mean and needn't be a level. Weight in a distant band can pull a mark far out, and the centre too.", "Densities of states are of both spins, and are converged to about 5%, except beside narrow peaks and in dips. Those at the Fermi level are averaged over about 0.1 eV, so beside a steep edge they take in its tail.", "The rest of the states lies in shells that aren't named, such as most elements' outer s, or in no orbital, as between the atoms. Most metals' empty p shells aren't projected on, so their neighbours' counts and shares take in part of that weight.", "The d shell of Sc is wide enough to take in part of the neighbours' states, so its weight in the filled states and at the Fermi level can be too high.", "These states are calculated without spin–orbit coupling, which would split Se 4p."], "structure": {"cell": {"a": 6.684, "b": 3.731, "c": 6.676, "beta": 108.49}, "sites": [["Zn", "1a", 0, 0, 0], ["Sc", "2m", 0.2322, 0, 0.7469], ["Sc", "2n", 0.2413, 0.5, 0.2479], ["Se", "1e", 0.5, 0.5, 0], ["Se", "1g", 0.5, 0, 0.5], ["S", "1f", 0, 0.5, 0.5]], "relaxed_in": "r²SCAN", "starting_structure": "a calculated one from the Alexandria database"}, "values": {"filled_shells": {"Zn 3d": {"electrons_per_atom": 9.9, "centre_eV": -7.32, "lower_mark_eV": -7.4, "upper_mark_eV": -7.2}, "Sc 3d": {"electrons_per_atom": 2.0, "centre_eV": -2.48, "lower_mark_eV": -7.5, "upper_mark_eV": -0.3}, "Se 4p": {"electrons_per_atom": 4.8, "centre_eV": -4.72, "lower_mark_eV": -6.2, "upper_mark_eV": -3.6}, "S 3p": {"electrons_per_atom": 4.8, "centre_eV": -5.2, "lower_mark_eV": -6.4, "upper_mark_eV": -4.1}}, "states_at_the_fermi_level_per_eV_per_atom": 0.36, "mean_states_per_eV_per_atom_in_ranges_from_the_fermi_level": {"−1.5 to 0 eV": 0.49, "−0.3 to 0 eV": 0.47, "0 to 0.3 eV": 0.33, "0 to 1.5 eV": 0.64}, "shares_at_the_fermi_level_percent": {"Sc 3d": 79, "Se 4p": 5, "S 3p": 1, "the rest": 15}, "states_at_the_fermi_level_per_eV_per_atom_of_its_element": {"Zn 3d": 0.011, "Sc 3d": 0.56, "Se 4p": 0.069, "S 3p": 0.031}}, "ground_state": {"method": "r²SCAN", "program": "our DFT code", "energy_above_hull_meV_per_atom": 73, "magnetic_order": "none"}, "notes_on_the_results": {"notes": ["Within 1.5 eV of the Fermi level the density of states, per eV and atom and averaged over about 0.1 eV, is highest (1.20) at the upper end of that range. Within 1.5 eV of the Fermi level it is lowest (0.095) at the lower end of that range."]}, "run_times": {"this_property": ["Our DFT code, r²SCAN single point with density of states (8 atoms, 360 k-points, 2,178-point k-mesh for the density of states): 38 s on 16 vCPUs (AMD EPYC)."]}}